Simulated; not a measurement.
{"formula": "BaZnGa2Ge", "space_group": "Imm2", "property": "electric field gradients and quadrupole couplings", "method": {"name": "r²SCAN", "program": "dft", "known_error": "In our tests on 74 crystals, 83 quadrupole couplings of various elements lay typically 10% from the measured ones, and within 25% four times in five, though small ones can be far off."}, "notes": ["The gradients are for atoms at rest. Vzz is the tensor's principal value of largest size. A coupling is the size of eQVzz/h, for the isotope's tabulated quadrupole moment Q (Stone, IAEA, INDC(NDS)-0833, 2021). A site's number counts its element's sites in the structure's order."], "caution": "Some of these results are doubtful; see the notes after them.", "structure": {"cell": {"a": 4.57, "b": 4.561, "c": 10.574}, "sites": [["Ba", "2a", 0, 0, 0], ["Zn", "2b", 0, 0.5, 0.2515], ["Ga", "2a", 0, 0, 0.3732], ["Ga", "2b", 0, 0.5, 0.7512], ["Ge", "2a", 0, 0, 0.6183]], "relaxed_in": "r²SCAN", "starting_structure": "a calculated one from the Alexandria database"}, "values": {"sites": {"Ba": {"Vzz_1e21_V_per_m2": 4.95, "asymmetry": 0.17, "isotope": "137Ba", "quadrupole_coupling_size_MHz": 28.2, "highest_NQR_line_MHz": 14.2}, "Zn": {"Vzz_1e21_V_per_m2": -2.74, "asymmetry": 0.55, "isotope": "67Zn", "quadrupole_coupling_size_MHz": 8.09, "highest_NQR_line_MHz": 2.3}, "Ga1": {"Vzz_1e21_V_per_m2": -3.27, "asymmetry": 0.53, "Vzz_axis": "along b", "isotope": "69Ga", "quadrupole_coupling_size_MHz": 13.5, "highest_NQR_line_MHz": 7.07}, "Ga2": {"Vzz_1e21_V_per_m2": -4.71, "asymmetry": 0.91, "Vzz_axis": "along c", "isotope": "69Ga", "quadrupole_coupling_size_MHz": 19.5, "highest_NQR_line_MHz": 11.0}, "Ge": {"Vzz_1e21_V_per_m2": -5.06, "asymmetry": 0.13, "isotope": "73Ge", "quadrupole_coupling_size_MHz": 24.0, "highest_NQR_line_MHz": 3.99}}}, "ground_state": {"method": "r²SCAN", "program": "dft", "energy_above_hull_meV_per_atom": 21, "magnetic_order": "none"}, "notes_on_the_results": {"notes": ["By Löwdin's projections, Ga1's p orbital along the axis of Vzz holds 0.99 electrons, and the two across it 0.74 each on average; Ga2's p orbital along the axis of Vzz holds 0.72 electrons, and the two across it 0.69 each on average. These counts move charge from anions to cations, so they compare only between sites with like neighbours, and to about 0.03 electron. In our tests such counts followed large changes of a gradient, but not always those of about 10%.", "At Ba, Zn and Ge, a coarser mesh of k-points may change the gradient by up to a quarter, or by 0.04 × 10²¹ V/m² where it is small.", "Where the asymmetry is near 1, Vzz's sign and axis say little."]}, "run_times": {"this_property": ["r²SCAN single point with electric field gradients (5 atoms, 3,888 k-points): 25 s on 16 vCPUs (AMD EPYC).", "r²SCAN single point with electric field gradients (5 atoms, 1,600 k-points): 44 s on 4 vCPUs (AMD EPYC).", "r²SCAN single point (5 atoms, 864 k-points): 32 s on 4 vCPUs (AMD EPYC).", "Together these used 12 vCPU-minutes."]}}